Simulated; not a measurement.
{"formula": "Bi2TeSeBr2", "space_group": "P3m1", "property": "refractive index and optical absorption", "method": {"name": "r²SCAN with spin–orbit coupling, by independent particles, with the shift that would give HSE06's gap without the coupling, and without excitons, local fields or phonons", "program": "dft", "known_error": "In our tests it missed 15 measured gaps of compounds of Tl, Pb or Bi by 0.4 eV on average, mostly too low, and eight refractive indices were 4% too high."}, "notes": ["Each transition is smeared by 0.1 eV, which limits how well an onset is placed.", "Local fields would lower the index and the absorption most for light polarised perpendicular to its layers. In our tests on four layered semiconductors, that index less the one within the layers was 0.2 to 0.6 too high, so a large birefringence may be half the real one, and a small one many times too small or of the wrong sign.", "The remaining notes are on the crystal's structure and ground state.", "The ground state's two gaps alone don't show whether spin–orbit coupling has inverted the bands.", "Without spin–orbit coupling, the gap in r²SCAN+rVV10 of a compound of Pb, Bi or Po can be far wider than the real one, as it is in PbTe and Bi₂Te₃.", "With spin–orbit coupling a gap in r²SCAN+rVV10 is usually too narrow, unless the bands are inverted, so it needn't be nearer the real one than the gap without."], "caution": "Some of these results are doubtful; see the notes after them.", "structure": {"cell": {"a": 4.204, "c": 13.073}, "sites": [["Bi", "1a", 0, 0, 0], ["Bi", "1b", "1/3", "2/3", 0.4808], ["Te", "1a", 0, 0, 0.6167], ["Se", "1b", "1/3", "2/3", 0.1145], ["Br", "1c", "2/3", "1/3", 0.3358], ["Br", "1c", "2/3", "1/3", 0.8541]], "relaxed_in": "r²SCAN+rVV10", "starting_structure": "a calculated one from the Open Quantum Materials Database"}, "values": {"refractive_index_at_long_wavelengths": 3.32, "electronic_permittivity": 11.0, "refractive_index_at_589_nm": 3.66, "refractive_index_at_589_nm_by_polarisation": {"across c": 3.79, "along c": 3.42}, "birefringence_at_long_wavelengths": 0.489, "birefringence_at_589_nm": 0.364, "abbe_number": null, "onset_of_direct_absorption_at_1_per_μm_eV": 0.7, "onset_above_band_gap_eV": 0.02, "onset_of_direct_absorption_at_10_per_μm_eV": 1.63, "direct_absorption_at_589_nm_per_μm": 17, "efficiency_of_an_ideal_solar_cell_0.5_μm_thick_by_direct_absorption_percent": 20.7}, "ground_state": {"method": "r²SCAN+rVV10", "program": "dft", "energy_above_hull_meV_per_atom": 9, "magnetic_order": "none"}, "notes_on_the_results": {"notes": ["Every transition is moved up by 0.26 eV, which without the coupling would make the least direct gap 1.60 eV, as in HSE06. The coupling narrows r²SCAN's least direct gap by 0.90 eV, to 0.44 eV, which the shift makes 0.70 eV. It narrows r²SCAN's band gap by 0.86 eV, and the same change turns the 1.54 eV in HSE06 into 0.68 eV.", "The polarisations' onsets lie close together: their spread, from where one reaches 1 per μm to where all do, is 0.06 eV.", "Up to 8 eV, the mean ε₂, smoothed by 0.1 eV, has peaks of 1.3 at 0.9 eV, 14 at 3.2 eV, 11 at 4.9 eV and 2.1 at 7.6 eV.", "Light of 589 nm lies above the direct gap, so the index there is the real part of a complex one, which we haven't tested and which can change fast with the wavelength. The mean index rises by 0.1485 from 656 to 486 nm, for an Abbe number of 17.9, which doesn't count, since the crystal absorbs at or near those wavelengths.", "Sunlight (AM1.5G) offers 61.1 mA/cm² above the band gap of 0.68 eV, of which a film 500 nm thick on a mirror, with no reflection at its front, absorbs 55.5. With only the radiative loss of a perfect absorber with that gap, a film's efficiency would be 20.7%.", "Without the coupling, by the same functional and shift, absorption would reach 1 per μm at 1.68 eV, which is 0.14 eV above its band gap of 1.54 eV; the spread between polarisations would be 0.15 eV; at 589 nm the absorption would be 1.2 per μm and the index 3.51; a film's efficiency would be 23.2%.", "HSE06's own gap with the coupling is 0.57 eV, where this spectrum takes 0.68."]}, "run_times": {"this_property": ["r²SCAN single point, 2 runs (6 atoms): 8 s (72 k-points) and 12 s (225 k-points) on 4 vCPUs (Intel Xeon).", "r²SCAN single point with band energies, 5 runs (6 atoms, 72 k-points): from 7 s (bands at 3 k-points) to 16 s (bands at 58 k-points) on 4 vCPUs (Intel Xeon), summing to 55 s.", "HSE06 single point with band energies (6 atoms, 98 k-points, bands at 1 k-point): 35 s on 16 vCPUs (Intel Xeon).", "r²SCAN+SOC single point with band energies (6 atoms, 72 k-points, with a search for the band edges over many further k-points): 8 s on 16 vCPUs (Intel Xeon).", "r²SCAN+SOC single point with independent-particle optics (6 atoms, 400 k-points, 10,800-point k-mesh for the optics, 146 bands): 8.8 min on 16 vCPUs (Intel Xeon).", "r²SCAN single point with independent-particle optics (6 atoms, 400 k-points, 10,800-point k-mesh for the optics, 73 bands): 1.8 min on 16 vCPUs (Intel Xeon).", "r²SCAN single point with independent-particle optics (6 atoms, 144 k-points, 73 bands, k·p interpolation between the k-points): 41 s on 4 vCPUs (Intel Xeon).", "Together these used 3.1 vCPU-hours."]}}